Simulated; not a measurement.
{"formula": "CoTeCl", "space_group": "C2/m", "property": "refractive index and optical absorption", "method": {"name": "r²SCAN+rVV10 by independent particles, moved to HSE06's gap, without excitons, local fields, phonons or spin–orbit coupling", "program": "dft", "known_error": "In our tests on 54 crystals with direct gaps over 1.2 eV, it missed the refractive index measured below the gap by 3% on average, while Abbe numbers were about a quarter too high, and absorption near the edge was often only half the measured."}, "notes": ["Local fields would lower the index and the absorption most for light polarised perpendicular to its layers. In our tests on four layered semiconductors, that index less the one within the layers was 0.2 to 0.6 too high, so a large birefringence may be half the real one, and a small one many times too small or of the wrong sign. If p, d or f levels of Te form a band edge, spin–orbit coupling mixes them, which can brighten a weak or forbidden transition, though not one that parity forbids.", "The onsets share the error of HSE06's gap. In our tests on eight compounds of Cr, Fe, Co or Ni without moments, HSE06's gap was always wider than the measured one, by 0.5 to 2.3 eV, about as much as it lay above plain r²SCAN's.", "Coordinates of k are in the reciprocal axes of the conventional cell."], "caution": "Some of these results are doubtful; see the notes after them.", "structure": {"cell": {"a": 13.084, "b": 3.502, "c": 6.285, "beta": 116.68}, "sites": [["Co", "4i", 0.2504, 0, 0.239], ["Te", "4i", 0.1365, 0, 0.4695], ["Cl", "4i", 0.3588, 0, 0.0249]], "relaxed_in": "r²SCAN+rVV10", "starting_structure": "a calculated one, made by putting other elements into a structure from the Materials Project or the Crystallography Open Database and relaxing it with the learned potential PET-OMat"}, "values": {"refractive_index_at_long_wavelengths": 3.12, "electronic_permittivity": 9.76, "refractive_index_at_589_nm": 4.49, "refractive_index_at_589_nm_by_polarisation": {"at 49° from a": 3.62, "along b": 4.16, "at 23° from c": 5.49}, "birefringence_at_long_wavelengths": 0.608, "birefringence_at_589_nm": 1.868, "abbe_number": null, "onset_of_direct_absorption_at_1_per_μm_eV": 1.96, "onset_above_band_gap_eV": 0.36, "onset_of_direct_absorption_at_10_per_μm_eV": 2.13, "direct_absorption_at_589_nm_per_μm": 7.0, "efficiency_of_an_ideal_solar_cell_0.5_μm_thick_by_direct_absorption_percent": 18.4}, "ground_state": {"method": "r²SCAN+rVV10", "program": "dft", "energy_above_hull_meV_per_atom": 123, "magnetic_order": "none"}, "notes_on_the_results": {"notes": ["Every transition is moved up by 0.93 eV, which makes the least direct gap 1.93 eV, as in HSE06. The band gap in HSE06 is 1.60 eV, and without phonons nothing is absorbed between the two.", "The transition across r²SCAN+rVV10's least direct gap, at a point near k = (0.42, 0.26, 0.3), is weak: its Kane energy 2|p|²/m is 0.06 eV, as a mean over polarisations. The first transition at that point whose mean Kane energy is 1 eV or more lies 2.47 eV higher.", "The polarisations' onsets lie close together: their spread, from where one reaches 1 per μm to where all do, is 0.06 eV.", "Up to 9 eV, the mean ε₂, smoothed by 0.1 eV, has peaks of 14 at 2.7 eV, 8.4 at 4.6 eV and 4.7 at 6.0 eV.", "Light of 589 nm lies above the direct gap, so the index there is the real part of a complex one, which we haven't tested and which can change fast with the wavelength. The mean index rises by 0.2863 from 656 to 486 nm, for an Abbe number of 12.3, which doesn't count, since the crystal absorbs at or near those wavelengths.", "Sunlight (AM1.5G) offers 25.3 mA/cm² above the band gap of 1.60 eV, of which a film 500 nm thick on a mirror, with no reflection at its front, absorbs 15.5 by direct transitions. With only the radiative loss of a perfect absorber with that gap, a film's efficiency would be 18.4%. With so indirect a gap a real film also absorbs with a phonon's help, as silicon does, and could be far more efficient.", "If this gap lies between the filled and the empty d levels of Co, HSE06 may overstate it, since in pyrite it sets such levels over 1 eV farther apart than GW does (Zhang and Jiang, 2021, Front. Chem. 9, 747972). The onsets would then be too high, and the index too low.", "The remaining notes are on the crystal's structure and ground state.", "At its size, the gap in r²SCAN+rVV10 is typically 20 to 40% too narrow, by our tests, and can be under half the real one."]}, "run_times": {"this_property": ["HSE06 single point with band energies (6 atoms, 135 k-points, bands at 13 k-points): 13 s on 16 vCPUs (AMD EPYC).", "r²SCAN+rVV10 single point with independent-particle optics (6 atoms, 240 k-points, 60-point k-mesh for the optics, 75 bands, k·p interpolation between the k-points): 48 s on 4 vCPUs (Intel Xeon).", "r²SCAN+rVV10 single point with independent-particle optics (6 atoms, 240 k-points, 1 k-point for the optics, 20 empty bands): 37 s on 4 vCPUs (Intel Xeon).", "Together these used 9.1 vCPU-minutes."]}}